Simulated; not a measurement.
{"formula": "Au5Al3", "space_group": "P4/mmm", "property": "electric field gradients and quadrupole couplings", "method": {"name": "r²SCAN", "program": "dft", "known_error": "These runs use's own PAW data, which differ from the ground state's."}, "notes": ["The gradients are for atoms at rest. Vzz is the tensor's principal value of largest size. A coupling is the size of eQVzz/h, for the isotope's tabulated quadrupole moment Q (Stone, IAEA, INDC(NDS)-0833, 2021). A site's number counts its element's sites in the structure's order.", "Spin–orbit coupling is left out, which can move the gradients at and beside Au. In our tests it moved some heavy elements' by next to nothing, and Bi's in Bi₂Se₃ by over half."], "caution": "Some of these results are doubtful; see the notes after them.", "structure": {"cell": {"a": 3.402, "c": 11.353}, "sites": [["Au", "1a", 0, 0, 0], ["Au", "2g", 0, 0, 0.2413], ["Au", "2h", 0.5, 0.5, 0.3804], ["Al", "1b", 0, 0, 0.5], ["Al", "2h", 0.5, 0.5, 0.1322]], "relaxed_in": "r²SCAN", "starting_structure": "a calculated one from the Alexandria database"}, "values": {"sites": {"Au1": {"Vzz_1e21_V_per_m2": -29.0, "asymmetry": 0.0, "Vzz_axis": "along c (towards a neighbouring Au)", "isotope": "197Au", "quadrupole_coupling_size_MHz": 383, "highest_NQR_line_MHz": 192}, "Au2": {"Vzz_1e21_V_per_m2": -16.7, "asymmetry": 0.0, "Vzz_axis": "along c (along its bonds to Al and Au)", "isotope": "197Au", "quadrupole_coupling_size_MHz": 220, "highest_NQR_line_MHz": 110}, "Au3": {"Vzz_1e21_V_per_m2": -21.8, "asymmetry": 0.0, "Vzz_axis": "along c (along its bonds to Al and Au)", "isotope": "197Au", "quadrupole_coupling_size_MHz": 288, "highest_NQR_line_MHz": 144}, "Al1": {"Vzz_1e21_V_per_m2": -0.46, "asymmetry": 0.0, "isotope": "27Al", "quadrupole_coupling_size_MHz": 1.62, "highest_NQR_line_MHz": 0.485}, "Al2": {"Vzz_1e21_V_per_m2": -1.0, "asymmetry": 0.0, "isotope": "27Al", "quadrupole_coupling_size_MHz": 3.56, "highest_NQR_line_MHz": 1.07}}}, "ground_state": {"method": "r²SCAN", "program": "dft", "energy_above_hull_meV_per_atom": 47, "magnetic_order": "none"}, "notes_on_the_results": {"notes": ["By Löwdin's projections in the DFT code, Au1's d orbitals hold 9.60 electrons, and dxy + dx²−y² − (dxz + dyz)/2 − dz² is +0.02, with z along the axis of Vzz; Au2's d orbitals hold 9.64 electrons, and dxy + dx²−y² − (dxz + dyz)/2 − dz² is +0.01, with z along the axis of Vzz; Au3's d orbitals hold 9.64 electrons, and dxy + dx²−y² − (dxz + dyz)/2 − dz² is +0.02, with z along the axis of Vzz. These counts move charge from anions to cations, so they compare only between sites with like neighbours, and to about 0.03 electron. A positive imbalance makes Vzz more positive, but uneven p orbitals, which aren't counted, often outweigh it.", "The gradient at Au1, Au2 and Au3 is less sure than the known error says. Those of linear gold(I) were 11 to 38% too small, and those of square-planar gold(III) up to 1.9 mm/s off, most of all where the measured one is near zero.", "At Al1 and Al2, a coarser mesh of k-points may change the gradient by up to a quarter, or by 0.04 × 10²¹ V/m² where it is small."]}, "run_times": {"this_property": ["r²SCAN single point with electric field gradients (8 atoms, 2,890 k-points): 35 s on 4 vCPUs (Intel Xeon).", "r²SCAN single point with electric field gradients on a coarser k-mesh as a check (8 atoms, 1,352 k-points): 41 s on 4 vCPUs (Intel Xeon).", "r²SCAN single point (8 atoms, 600 k-points): 12 s on 4 vCPUs (AMD EPYC).", "Together these used 5.9 vCPU-minutes."]}}